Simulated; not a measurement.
{"formula": "PbP7", "space_group": "P2_1/c", "property": "Seebeck coefficient against doping and temperature", "of": {"carriers": "holes"}, "method": {"name": "Boltzmann equation at a constant relaxation time, on HSE06's bands with spin–orbit coupling, as our own script fitted them to its levels and r²SCAN's", "program": "The DFT code and BoltzTraP2 26.3.1", "known_error": "In our tests on 16 doped crystals with gaps under 1 eV in r²SCAN, it missed 66 measured coefficients by 20 μV/K in the median, and nine in ten by under 70. Our checks add no k-points between the lines that a note describes, so a value can occasionally be off by several times what they show, above all where many bands cross near an edge, as in a supercell."}, "notes": ["Each mass is that of one parabolic band with as many holes and the same conductivity or Seebeck coefficient.", "While one sign of carrier conducts, the coefficient depends on how the relaxation time changes with energy, and not on its length. The second set of values has scattering in proportion to the density of states, which in doped crystals missed measurements by more, nearly always falling short, and sometimes had the wrong sign.", "The highest power factor is sought among the dopings of 10¹⁷ to 10²¹ per cm³ that give the coefficient the carriers' own sign, and leave the Fermi level within 0.5 eV of the gap.", "Doping only moves the Fermi level in the static crystal's bands, which is crude at 10²¹ per cm³. Phonon drag and polarons are left out, and whether the crystal can be so doped or so heated isn't calculated.", "The remaining notes are on the crystal's structure and ground state.", "With spin–orbit coupling a gap in r²SCAN is usually too narrow, so it needn't be nearer the real one than the gap without."], "caution": "Some of these results are doubtful; see the notes after them.", "values": {"net_doping_per_cm3": [1e+18, 1e+19, 1e+20, 1e+21], "seebeck_coefficient_microvolt_per_K": {"300 K": [455, 264, 108, 17], "600 K": [560, 363, 181, 36], "900 K": [609, 416, 224, 56]}, "seebeck_coefficient_with_scattering_by_density_of_states_microvolt_per_K": {"300 K": [384, 197, 67, 6], "600 K": [490, 296, 125, 13], "900 K": [548, 353, 168, 21]}, "seebeck_coefficient_by_axis_microvolt_per_K": {"best conducting": {"300 K": [459, 268, 112, 22], "600 K": [566, 369, 186, 42], "900 K": [618, 422, 231, 60]}, "second": {"300 K": [452, 260, 101, -6], "600 K": [549, 352, 168, 1], "900 K": [584, 398, 205, 24]}, "third": {"300 K": [416, 228, 93, -13], "600 K": [522, 326, 146, 13], "900 K": [554, 375, 185, 88]}}, "conductivity_over_relaxation_time_1e18_per_ohm_m_s": {"300 K": [0.059, 0.59, 5.6, 43], "600 K": [0.056, 0.56, 5.5, 41], "900 K": [0.053, 0.52, 5.1, 37]}, "conductivity_over_relaxation_time_by_axis_1e18_per_ohm_m_s": {"best conducting": {"300 K": [0.13, 1.3, 12, 110], "600 K": [0.12, 1.2, 12, 100], "900 K": [0.12, 1.2, 12, 94]}, "second": {"300 K": [0.039, 0.38, 3.6, 20], "600 K": [0.035, 0.34, 3.3, 17], "900 K": [0.031, 0.3, 2.9, 15]}, "third": {"300 K": [0.013, 0.12, 0.89, 2.3], "600 K": [0.0095, 0.093, 0.78, 2.4], "900 K": [0.0075, 0.073, 0.64, 2.7]}}, "undoped_seebeck_coefficient_microvolt_per_K": {"600 K": 433, "900 K": 369}, "undoped_seebeck_coefficient_with_scattering_by_density_of_states_microvolt_per_K": {"600 K": 846, "900 K": 613}, "undoped_seebeck_coefficient_by_axis_microvolt_per_K": {"best conducting": {"600 K": 902, "900 K": 676}, "second": {"600 K": -172, "900 K": -72}, "third": {"600 K": -339, "900 K": -291}}, "undoped_conductivity_over_relaxation_time_1e18_per_ohm_m_s": {"600 K": 6.3e-05, "900 K": 0.0058}, "undoped_conductivity_over_relaxation_time_by_axis_1e18_per_ohm_m_s": {"best conducting": {"600 K": 0.00011, "900 K": 0.011}, "second": {"600 K": 6.1e-05, "900 K": 0.005}, "third": {"600 K": 1.9e-05, "900 K": 0.0016}}, "undoped_carriers_of_each_sign_per_cm3": {"600 K": 780000000000000.0, "900 K": 8.1e+16}, "fermi_level_below_the_valence_band_top_eV": {"300 K": [-0.07, 0.0, 0.1, 0.38], "600 K": [-0.2, -0.07, 0.07, 0.37], "900 K": [-0.35, -0.17, 0.03, 0.36]}, "conductivity_mass_in_electron_masses": {"300 K": [0.48, 0.48, 0.5, 0.65], "600 K": [0.5, 0.5, 0.52, 0.69], "900 K": [0.54, 0.54, 0.55, 0.75]}, "seebeck_mass_in_electron_masses": {"300 K": [0.74, 0.76, 0.85, 0.57], "600 K": [0.84, 0.84, 0.87, 0.6], "900 K": [0.84, 0.84, 0.85, 0.63]}, "highest_power_factor_over_relaxation_time_1e10_W_per_m_K2_s": {"300 K": 6.6, "600 K": 19, "900 K": 29}, "doping_at_that_power_factor_per_cm3": {"300 K": 1e+20, "600 K": 2e+20, "900 K": 2e+20}, "seebeck_coefficient_at_that_power_factor_microvolt_per_K": {"300 K": 104, "600 K": 136, "900 K": 162}, "gap_of_these_bands_eV": 1.21}, "structure": {"cell": {"a": 9.772, "b": 6.874, "c": 12.757, "beta": 122.73}, "sites": [["Pb", "4e", 0.1979, 0.0182, 0.4368], ["P", "4e", 0.0397, 0.098, 0.8213], ["P", "4e", 0.0507, 0.0857, 0.0868], ["P", "4e", 0.2648, 0.571, 0.4032], ["P", "4e", 0.2954, 0.5499, 0.6882], ["P", "4e", 0.3616, 0.0694, 0.8002], ["P", "4e", 0.4004, 0.0845, 0.0878], ["P", "4e", 0.4134, 0.1215, 0.361]], "relaxed_in": "r²SCAN", "starting_structure": "a calculated one from the Materials Project"}, "ground_state": {"method": "r²SCAN", "program": "dft", "energy_above_hull_meV_per_atom": 0, "magnetic_order": "none"}, "notes_on_the_results": {"notes": ["The bands are r²SCAN's, corrected by a fit to HSE06's own levels at 34 k-points. Near the edges the fit misses a point that is left out of it by about 5 meV, on average.", "The bands have a gap of 1.21 eV, against a gap of 0.89 eV in r²SCAN with spin–orbit coupling.", "Within 0.3 eV of their top, the valence bands have maxima at the zone-boundary point k = (0.5, 0, 0) (one valley). Here k is in the reciprocal axes of the conventional cell. Valleys with a barrier of under 15 meV between them count as one. Where two bands cross, the interpolation can make the crossing look like a valley.", "The sums count the calculated bands' states within 1.2 eV of the band edges, with BoltzTraP2's limit on the Fermi function's argument (fd._FD_XMAX) set to 60. For the second set, our script finds the mean squared velocity at each energy in bins of 0.005 meV, on up to eight randomly shifted k-meshes.", "BoltzTraP2 interpolated the bands from 527 k-points that symmetry leaves distinct, and misses further points near the edges by about 1 meV. The crystal's lattice planes lie up to 10.7 Å apart, so each k-point near a band edge was put on a line of 12 across the zone, at right angles to those planes. As a check, the sums were repeated with lines of half as many, and with a Fourier series that is smoother from one line to the next, each time with other random shifts. That changes the given tables of Seebeck coefficients and conductivities by 2% or less, with a coefficient's size taken as at least 86 μV/K and at most 500.", "The undoped values hang on the gap, and the coefficient above all on the assumption that electrons and holes have the same relaxation time. At 600 and 900 K they hold only for a perfect crystal, since a real one's defects can outnumber so few carriers. At 300 K so few carriers cross the gap that they aren't given.", "The values without an axis are for grains of all orientations side by side. In so low a symmetry the axes are the conductivity's principal ones, which are found anew at each doping and temperature. It can conduct under 5% as well along the third as it does at best, so the coefficient there is of little use, and a few carriers of the other sign can set it.", "The remaining notes are on the crystal's structure and ground state.", "Another structure of this formula, one built by analogy in space group P1, is large and not calculated here, and lies about 8 meV per atom below the crystal by learned potentials' estimate. That is too little for an estimate to count, so the energy above the hull may be too low. The estimate rests on a structure that a learned potential relaxed, and DFT didn't.", "Spin–orbit coupling narrows the gap in r²SCAN little, if at all. In our tests on such compounds of Pb, Bi or Po, that gap was typically 20 to 30% narrower than HSE06's, which may itself be too wide."]}, "run_times": {"this_property": ["r²SCAN+SOC single point with band energies, 9 runs (32 atoms, 18 k-points): from 15 s (bands at 4 k-points) to 4.1 min (bands at 67 k-points) on 16 vCPUs (Intel Xeon), summing to 15 min.", "Gaussian-process model of a hybrid's correction to the bands, 3 runs: 2 to 3 s each on 4 vCPUs (Intel Xeon), summing to 8 s.", "HSE06+SOC single point with band energies, 5 runs (32 atoms, 9 k-points, bands at 6 k-points, light settings): 2.2 to 4.2 min each on 32 vCPUs (Intel Xeon), summing to 16 min.", "r²SCAN+SOC single point with band energies, 4 runs (32 atoms, 18 k-points): from 89 s to 3.5 min (both of those: bands at 56 k-points) on 16 vCPUs (Intel Xeon), summing to 8.5 min.", "BoltzTraP2, band interpolation and Boltzmann transport, 3 runs (32 atoms, 16 bands): from 13 s (437 irreducible k-points) to 15 s (527 irreducible k-points) on 4 vCPUs (AMD EPYC), summing to 41 s.", "BoltzTraP2, band interpolation and search for valleys (32 atoms, 16 bands, 310 irreducible k-points): 4 s on 4 vCPUs (AMD EPYC).", "Together these used 15 vCPU-hours."]}}